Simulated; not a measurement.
{"formula": "AgBi2RhO6", "space_group": "R3", "property": "Bader charges", "method": {"name": "r²SCAN, with Bader's analysis of the density", "program": "our DFT code", "known_error": "In our tests on over 100 crystals, our DFT code's and VASP's mean charges of an element differed by 0.01 e in the median, and by about 0.3 e at most, in perchlorates, where our DFT code's match a calculation with all the electrons."}, "notes": ["Sites are numbered by element in the order of the structure's list, and are given only where an element's atoms differ by 0.05 e or more.", "A Bader charge is not an oxidation state: in a salt it's usually smaller, and in an alloy it also counts how the atoms share the space.", "Our own script averages the atoms' charges, and gives any maximum of the density on a bond between two like atoms of a non-metal or metalloid to those atoms.", "The values leave out spin–orbit coupling.", "The remaining notes are on the crystal's structure and ground state.", "r²SCAN puts Cu's and Ag's filled d levels too high, so such a compound's gap is typically 0.8 to 1.5 eV too narrow, and can close."], "values": {"mean_charges_e": {"Ag": 0.68, "Bi": 2.14, "Rh": 1.51, "O": -1.08}, "charges_of_unlike_sites_e": {"Bi1": 2.28, "Bi2": 2.0}, "mean_basin_volumes_Å3": {"Ag": 18.2, "Bi": 16.5, "Rh": 11.4, "O": 13.0}}, "structure": {"cell": {"a": 5.596, "c": 15.588}, "sites": [["Ag", "3a", 0, 0, 0], ["Bi", "3a", 0, 0, 0.2132], ["Bi", "3a", 0, 0, 0.7342], ["Rh", "3a", 0, 0, 0.5323], ["O", "9b", 0.0389, 0.3452, 0.1304], ["O", "9b", 0.0615, 0.6874, 0.2769]], "relaxed_in": "r²SCAN", "starting_structure": "a calculated one from the Alexandria database"}, "ground_state": {"method": "r²SCAN", "program": "our DFT code", "energy_above_hull_meV_per_atom": 61, "magnetic_order": "none"}, "run_times": {"this_property": ["Our DFT code, r²SCAN single point with Bader charges (10 atoms, 320 k-points): 23 s on 4 vCPUs (AMD EPYC)."]}}